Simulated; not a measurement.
{"material": "amorphous SiO₂/largely crystalline HfO₂ with an oxide layer of 50% Bi and 50% Ca", "family": "dipole layers between amorphous silica and largely crystalline hafnia", "design": {"dopant": "Ca", "codopant": "Bi", "share": 50}, "added_cations_1e14_per_cm2": {"Bi": 3.63, "Ca": 3.63}, "method": "Learned potentials made this structure. NEP89 quenched the two films, and PET-MAD relaxed them, and then, with every mass set to 25 u, melted the middle of the stack at 5000 K, held it at 3200 K for 4.5 ps, cooled it to 1400 K in 9 ps and then to 100 K, and relaxed it. r²SCAN at 500 eV (PAW, Γ point, dipole correction) then relaxed it for up to 12 steps, towards 0.12 eV/Å. Atoms tagged 0 stayed where the potentials put them, and those tagged 2 moved as one body. The undoped stacks' and crystalline oxides' values were calculated beforehand in the DFT code, with the same PAW files. A threshold shift is the vacuum step of a blank, which is the same stack with a layer of HfO₂, less this stack's.", "check_against_measurements": "This method missed its check: for six elements, differences between mean shifts were 0.32 V off, where 0.25 was allowed and predicting no change gives 0.44. That supports a large change's direction, and not its size. The other quantities are unchecked. No measured shift was compared for Bi. No measured shift was compared for Ca.", "limits": "There is no silicon channel, gate metal or fixed charge, and the layer was put at the interface by hand. The potentials have no explicit long-range electrostatics. PET-MAD's energies favour large dipoles more than r²SCAN's do, so it probably exaggerates differences between layers. The slab's free faces can set its gap. The melt's height is fixed by an assumed volume for each oxide, which the added thickness mostly repeats.", "note": "This is one small glass. Its step scatters from glass to glass by 0.6 to 1.2 V, depending on the layer, so only the mean of many is a prediction. A state's shares are as the DFT code divides it among the atoms, and another division would give other shares.", "zero_of_the_shifts": "The blank only adds HfO₂ to HfO₂, which should shift nothing, yet its vacuum step lies 0.26 ± 0.05 V from that of the stack with no layer, for an unknown cause. So the zero of these shifts is unsure by about that much, and those from the blank were mostly more negative than the measured ones.", "threshold_shift_of_all_cells_V": {"mean": -0.897, "standard_error": 0.081, "cells": 127, "mean_from_the_stack_with_no_layer": -0.626}, "r2SCAN": {"vacuum_step_hafnia_less_silica_eV": -0.249, "slab_gap_eV": 3.661, "highest_filled_state_shares": {"O": 0.81, "Si": 0.0, "Hf": 0.05, "Ca": 0.0, "Bi": 0.14}, "lowest_empty_state_shares": {"O": 0.47, "Si": 0.02, "Hf": 0.01, "Ca": 0.01, "Bi": 0.49}, "threshold_shift_V": -1.679, "largest_force_left_eV_per_angstrom": 0.525, "dopants": {"Bi": {"effective_coordination_number": 3.75, "oxygen_bond_angstrom": 2.198, "share_of_its_oxygens_on_Si": 0.5, "share_of_its_oxygens_on_Hf": 0.5}, "Ca": {"effective_coordination_number": 5.26, "oxygen_bond_angstrom": 2.343, "share_of_its_oxygens_on_Si": 0.57, "share_of_its_oxygens_on_Hf": 0.57}}, "Si_O_Si_bridges": 41, "oxygens_on_one_Si": 14, "O_O_bonds": 0}, "structure_from_the_learned_potentials": {"cell_angstrom": [10.5, 10.5, 29.0], "elements": "O O O O Si O O Si Si Si O O Si O O O O Si Si O O O O O Si Si O Si O O O O O Si Si Si O Si Si Si Si O O O O O O Si O O O O O O O O O O Si Si Si O O Si O O Si O O O Si O O O O O Hf O O Hf O O O O Hf O O O O O O O Hf O Hf O Hf O O Hf O O Hf Hf Hf Hf O Hf Hf O O Hf O O Hf O O O O O O Hf Hf O Hf O O O O O Hf Hf Hf O O Hf O Hf O O Hf O O O Ca O Ca O O Bi O Ca Bi Bi O Ca O O O O O Bi", "tags": "101101000001100010010001011001010111111110001101100101011110111010010001211112222122122111112211122211121112211212122121211121121212222212211222111111111111111111", "positions_angstrom": [[2.698, 7.08, 10.007], [8.428, 9.501, 7.387], [1.02, 2.815, 9.713], [7.509, 6.018, 15.353], [6.46, 1.243, 5.91], [8.291, 5.661, 12.802], [7.334, 5.438, 5.627], [0.918, 10.482, 6.424], [5.293, 10.36, 8.155], [8.407, 6.592, 6.086], [3.147, 2.494, 5.993], [9.728, 3.722, 11.704], [6.054, 8.896, 10.532], [2.041, 4.934, 5.964], [6.105, 4.55, 7.877], [6.341, 0.931, 7.503], [5.208, 10.119, 9.758], [0.314, 2.493, 8.237], [7.405, 8.448, 8.082], [1.221, 10.029, 10.443], [0.814, 1.424, 7.147], [8.409, 8.034, 5.255], [5.873, 8.886, 7.694], [4.632, 5.25, 10.067], [0.693, 5.272, 6.831], [6.203, 9.508, 13.376], [5.746, 1.931, 12.141], [3.574, 0.929, 6.039], [9.287, 2.164, 8.63], [5.276, 2.754, 9.688], [3.861, 0.274, 7.514], [10.342, 9.66, 12.918], [2.281, 0.068, 5.526], [0.369, 9.354, 9.2], [7.736, 5.077, 16.645], [0.67, 3.819, 11.005], [7.86, 3.182, 13.674], [1.212, 6.592, 9.595], [8.976, 1.109, 9.855], [8.291, 4.1, 12.399], [0.43, 0.126, 11.787], [7.872, 6.982, 7.578], [10.147, 10.115, 5.476], [5.003, 0.852, 5.24], [6.616, 9.643, 11.815], [0.171, 7.828, 9.678], [0.218, 3.897, 7.496], [6.457, 2.474, 10.805], [1.645, 0.967, 12.487], [9.927, 5.966, 6.06], [1.153, 6.205, 8.059], [5.053, 7.698, 10.91], [7.592, 0.254, 5.25], [8.106, 7.826, 20.02], [3.555, 4.084, 8.004], [7.426, 1.331, 10.18], [3.497, 6.108, 12.367], [7.223, 3.842, 11.156], [1.879, 2.382, 13.367], [6.264, 4.364, 6.245], [3.945, 6.492, 10.866], [9.469, 10.151, 9.356], [0.81, 5.359, 10.538], [4.898, 4.13, 8.918], [9.807, 1.184, 11.256], [6.743, 2.852, 5.796], [3.355, 4.049, 6.378], [1.746, 3.554, 12.201], [0.94, 9.397, 7.628], [4.732, 4.597, 5.69], [8.635, 9.6, 5.778], [7.339, 8.418, 9.689], [4.637, 9.599, 21.944], [2.818, 7.84, 19.92], [8.023, 6.018, 17.933], [6.544, 8.314, 16.575], [7.599, 2.64, 19.619], [7.406, 0.852, 23.704], [2.108, 9.597, 21.738], [0.866, 2.599, 23.326], [7.405, 7.855, 23.716], [0.641, 6.351, 18.146], [7.405, 4.348, 23.71], [4.962, 4.353, 23.753], [7.642, 9.858, 16.151], [4.962, 7.847, 23.755], [4.641, 2.601, 21.939], [3.186, 9.976, 17.793], [6.106, 4.055, 19.569], [8.514, 4.432, 20.168], [3.493, 2.214, 13.599], [5.476, 9.255, 18.903], [6.111, 2.6, 23.333], [9.884, 9.598, 21.947], [9.958, 0.871, 18.233], [9.298, 4.538, 16.352], [0.768, 4.543, 17.2], [4.964, 0.852, 23.755], [7.357, 6.108, 21.755], [6.109, 9.599, 23.336], [0.939, 4.24, 19.48], [3.409, 0.832, 20.057], [7.208, 9.76, 19.704], [0.86, 6.1, 23.329], [4.704, 4.373, 18.175], [2.083, 9.746, 19.47], [0.898, 2.522, 17.619], [3.522, 7.849, 22.224], [6.105, 6.1, 23.336], [3.452, 4.363, 20.068], [8.69, 0.842, 20.13], [8.77, 7.851, 22.237], [0.892, 1.018, 19.727], [7.355, 9.601, 21.751], [4.73, 0.694, 18.206], [4.64, 6.101, 21.936], [10.218, 4.353, 23.757], [2.876, 5.188, 17.721], [2.159, 7.853, 23.702], [3.817, 2.536, 18.056], [9.886, 6.103, 21.943], [2.098, 5.919, 19.53], [2.107, 2.59, 19.454], [4.257, 6.35, 15.19], [3.526, 4.351, 22.221], [6.205, 1.125, 19.528], [1.33, 5.035, 15.304], [2.112, 2.602, 21.738], [9.318, 8.436, 15.611], [2.159, 4.346, 23.695], [2.581, 6.144, 14.229], [3.527, 0.85, 22.221], [8.773, 4.352, 22.236], [10.219, 0.851, 23.755], [9.888, 2.603, 21.943], [0.864, 9.597, 23.328], [6.372, 4.168, 16.809], [8.776, 0.851, 22.233], [2.159, 0.847, 23.692], [0.475, 9.488, 18.318], [7.142, 5.913, 19.704], [2.109, 6.106, 21.742], [10.216, 7.848, 23.76], [7.361, 2.605, 21.749], [9.343, 2.514, 15.268], [9.504, 0.506, 16.148], [9.64, 6.453, 14.477], [6.306, 7.976, 13.764], [1.33, 7.591, 14.298], [4.674, 7.895, 17.354], [7.19, 10.461, 14.235], [5.843, 1.87, 14.518], [0.496, 9.59, 14.996], [6.081, 5.961, 13.844], [5.994, 0.679, 16.595], [9.495, 7.82, 18.012], [4.707, 10.173, 13.535], [0.848, 2.36, 14.528], [8.585, 2.351, 17.963], [8.336, 9.872, 18.088], [5.358, 6.317, 18.687], [3.946, 0.814, 11.941]]}, "structure_after_r2SCAN": {"cell_angstrom": [10.5, 10.5, 29.0], "elements": "O O O O Si O O Si Si Si O O Si O O O O Si Si O O O O O Si Si O Si O O O O O Si Si Si O Si Si Si Si O O O O O O Si O O O O O O O O O O Si Si Si O O Si O O Si O O O Si O O O O O Hf O O Hf O O O O Hf O O O O O O O Hf O Hf O Hf O O Hf O O Hf Hf Hf Hf O Hf Hf O O Hf O O Hf O O O O O O Hf Hf O Hf O O O O O Hf Hf Hf O O Hf O Hf O O Hf O O O Ca O Ca O O Bi O Ca Bi Bi O Ca O O O O O Bi", "tags": "101101000001100010010001011001010111111110001101100101011110111010010001211112222122122111112211122211121112211212122121211121121212222212211222111111111111111111", "positions_angstrom": [[2.791, 7.088, 9.993], [8.428, 9.501, 7.387], [1.086, 2.807, 9.655], [8.382, 6.32, 15.106], [6.46, 1.243, 5.91], [8.475, 5.784, 12.451], [7.334, 5.438, 5.627], [0.918, 10.482, 6.424], [5.293, 10.36, 8.155], [8.407, 6.592, 6.086], [3.147, 2.494, 5.993], [9.941, 3.694, 11.701], [6.084, 8.971, 10.539], [2.041, 4.934, 5.964], [6.105, 4.55, 7.877], [6.341, 0.931, 7.503], [5.2, 10.145, 9.752], [0.314, 2.493, 8.237], [7.405, 8.448, 8.082], [1.314, 10.11, 10.36], [0.814, 1.424, 7.147], [8.409, 8.034, 5.255], [5.873, 8.886, 7.694], [4.7, 5.273, 10.044], [0.693, 5.272, 6.831], [6.75, 9.607, 13.436], [5.803, 1.938, 12.126], [3.574, 0.929, 6.039], [9.287, 2.164, 8.63], [5.32, 2.767, 9.678], [3.861, 0.274, 7.514], [10.592, 9.684, 12.851], [2.281, 0.068, 5.526], [0.421, 9.374, 9.201], [8.54, 5.531, 16.507], [0.85, 3.828, 10.947], [8.04, 3.433, 13.645], [1.301, 6.611, 9.586], [8.998, 1.087, 9.845], [8.487, 4.178, 12.267], [0.567, 0.212, 11.716], [7.872, 6.982, 7.578], [10.147, 10.115, 5.476], [5.003, 0.852, 5.24], [6.535, 9.797, 11.827], [0.272, 7.855, 9.731], [0.218, 3.897, 7.496], [6.51, 2.452, 10.77], [1.754, 1.069, 12.409], [9.927, 5.966, 6.06], [1.153, 6.205, 8.059], [5.137, 7.736, 10.912], [7.592, 0.254, 5.25], [8.987, 8.18, 19.908], [3.555, 4.084, 8.004], [7.439, 1.266, 10.152], [3.677, 6.133, 12.368], [7.397, 3.754, 11.086], [2.097, 2.5, 13.238], [6.264, 4.364, 6.245], [4.051, 6.515, 10.86], [9.509, 10.134, 9.349], [0.9, 5.379, 10.514], [4.898, 4.13, 8.918], [9.852, 1.176, 11.232], [6.743, 2.852, 5.796], [3.355, 4.049, 6.378], [2.068, 3.567, 11.981], [0.94, 9.397, 7.628], [4.732, 4.597, 5.69], [8.635, 9.6, 5.778], [7.375, 8.493, 9.696], [5.491, 9.942, 21.813], [3.626, 8.198, 19.761], [8.783, 6.527, 17.75], [7.08, 8.702, 16.24], [8.438, 2.99, 19.506], [8.26, 1.196, 23.573], [2.962, 9.941, 21.607], [1.72, 2.943, 23.195], [8.26, 8.199, 23.584], [1.428, 6.645, 18.024], [8.26, 4.692, 23.579], [5.816, 4.697, 23.621], [8.294, 10.2, 16.061], [5.816, 8.191, 23.624], [5.495, 2.945, 21.808], [4.027, 10.336, 17.664], [6.976, 4.401, 19.453], [9.386, 4.778, 20.002], [3.639, 2.116, 13.653], [6.326, 9.62, 18.742], [6.965, 2.943, 23.202], [10.738, 9.942, 21.816], [10.78, 1.204, 18.113], [10.028, 4.804, 16.392], [1.445, 4.791, 17.125], [5.818, 1.195, 23.624], [8.211, 6.452, 21.624], [6.963, 9.942, 23.205], [1.788, 4.547, 19.309], [4.247, 1.156, 19.919], [8.041, 10.095, 19.586], [1.715, 6.443, 23.198], [5.524, 4.754, 18.123], [2.902, 10.09, 19.32], [1.683, 2.763, 17.545], [4.377, 8.193, 22.093], [6.959, 6.444, 23.205], [4.274, 4.688, 19.952], [9.539, 1.17, 19.98], [9.624, 8.195, 22.106], [1.709, 1.308, 19.636], [8.21, 9.944, 21.62], [5.558, 1.07, 18.122], [5.494, 6.445, 21.805], [11.072, 4.697, 23.626], [3.82, 5.718, 17.656], [3.013, 8.196, 23.571], [4.621, 2.902, 17.94], [10.74, 6.447, 21.812], [2.913, 6.27, 19.381], [2.932, 2.899, 19.348], [4.824, 7.02, 15.023], [4.38, 4.694, 22.09], [7.043, 1.471, 19.424], [2.336, 5.098, 15.394], [2.966, 2.946, 21.607], [9.875, 8.795, 15.513], [3.013, 4.69, 23.564], [3.089, 6.492, 14.276], [4.382, 1.193, 22.09], [9.628, 4.695, 22.104], [11.073, 1.195, 23.624], [10.742, 2.947, 21.812], [1.718, 9.941, 23.197], [7.136, 4.679, 16.671], [9.63, 1.194, 22.102], [3.013, 1.191, 23.561], [1.329, 9.857, 18.062], [8.013, 6.276, 19.576], [2.964, 6.45, 21.611], [11.071, 8.191, 23.628], [8.215, 2.949, 21.618], [9.622, 2.856, 15.292], [10.189, 0.834, 15.992], [9.724, 7.506, 13.594], [7.31, 8.094, 13.445], [1.67, 7.804, 14.232], [5.344, 8.22, 17.302], [7.802, 10.653, 14.064], [6.31, 2.036, 14.427], [1.04, 9.899, 14.912], [6.65, 6.141, 13.921], [6.807, 1.144, 16.484], [10.35, 8.166, 17.835], [5.296, 10.185, 13.958], [1.028, 2.751, 14.334], [9.354, 2.636, 17.812], [9.116, 10.152, 17.941], [6.214, 6.686, 18.657], [4.216, 0.544, 12.325]]}, "run_times": ["melt and quench of 2 cells with the learned potential PET-MAD, 64 runs (162 atoms): 3,067 to 6,773 s each on 4 vCPUs (AMD EPYC, Intel Xeon).", "r²SCAN relaxation, 128 runs (162 atoms): 112 to 903 s each on 16 vCPUs (AMD EPYC, Intel Xeon).", "HSE06 single point, 4 runs (162 atoms): 463 to 796 s each on 16 vCPUs (AMD EPYC)."]}